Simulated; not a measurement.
{"formula": "K2UO4", "space_group": "I4/mmm", "property": "point defect", "of": {"defect": "O vacancy", "site": ["O", "4e", 0, 0, 0.146]}, "method": {"name": "HSE06 supercell at one k-point, with the atoms held where r²SCAN left them after a search in PBEsol, and corrected for its size", "program": "VASP 6.6.1, with our DFT code for the band gap and the permittivities, and pydefect 0.10.1 for the correction", "known_error": "Seven anion vacancies' levels were 0.5 eV from measured ones on average."}, "notes": ["Each charge's spin was chosen at a k-point that splits degenerate levels, and in PBEsol unless another came close there, so a higher one may be the true one.", "The remaining notes are on the crystal's structure and ground state.", "Where empty 5f levels set the gap, that in r²SCAN can be far narrower than a hybrid functional's, and we haven't tested it against measurement.", "With spin–orbit coupling a gap in r²SCAN is usually too narrow, so it needn't be nearer the real one than the gap without."], "caution": "Some of these results are doubtful; see the notes after them.", "values": {"host_band_gap_eV": 3.92, "stable_charges": [2, 1, 0], "further_charges_may_be_stable": true, "transition_levels": [{"charges": "+2/+1", "above_valence_band_eV": 1.85, "below_conduction_band_eV": 2.07}, {"charges": "+1/0", "above_valence_band_eV": 3.07, "below_conduction_band_eV": 0.85}]}, "structure": {"cell": {"a": 4.34, "c": 13.2}, "sites": [["K", "4e", 0, 0, 0.3491], ["U", "2a", 0, 0, 0], ["O", "4c", 0, 0.5, 0], ["O", "4e", 0, 0, 0.146]], "relaxed_in": "r²SCAN", "starting_structure": "a measured one from the Crystallography Open Database"}, "ground_state": {"method": "r²SCAN", "program": "our DFT code", "energy_above_hull_meV_per_atom": 0, "magnetic_order": "none"}, "notes_on_the_results": {"notes": ["Charges from +2 to 0 were calculated, in a supercell of 49 atoms whose images lie 9.5 Å apart. There, at one mean-value k-point, away from Γ, VASP relaxed six defect structures with PBEsol, and then, with r²SCAN, the best at each charge that the defect held. A relaxation stops, often at its first step in the second functional, once it is predicted to gain under 4 meV more in the first or 8 meV in the second, and that gain is counted. One that runs out of steps may have up to 50 meV left. The size correction (after Kumagai and Oba) uses a static permittivity of 6.1 to 14.8 by axis. Of two sites it is on the one that is lowest at a charge of +2, by 0.62 eV in PBEsol. Its other charges were started only there, and on another site its levels may differ.", "VASP then ran HSE06 on three of the defect's structures and on the perfect cell, with the atoms held. Those are the states that were stable in r²SCAN or might become so, and the hybrid hasn't tested any other charge. The valence-band top is the perfect cell's highest level, moved by r²SCAN's step from its k-point to the true top, and the gap of 3.9 eV is HSE06's by our DFT code. These values leave out spin–orbit coupling, which narrows the ground state's gap by 0.57 eV.", "As the Fermi level rises through the gap, the defect's charge goes from +2 to +1, then 0. (+2/+1) lies 1.85 eV above the valence-band top and 2.07 eV below the conduction-band bottom. (+1/0) lies 3.07 eV above the valence-band top and 0.85 eV below the conduction-band bottom. No negative state was found to be stable in the gap.", "Counting from the valence-band top, the study from r²SCAN's energies, in the same gap, has (+2/+1) at 1.90 eV; (+1/0) at 2.82 eV.", "At a charge of +2, its nearest U (at first 1.93 Å away) moves about 0.05 Å outwards. At a charge of +1, with one unpaired electron and 89% of the atoms' spin on one U, its nearest U (at first 1.93 Å away) moves about 0.05 Å outwards. At a charge of 0, with two unpaired electrons and 87% of the atoms' spin on one U, its nearest U (at first 1.93 Å away) moves about 0.05 Å outwards.", "At a charge of 0, HSE06 leaves a force of 1.3 eV/Å, net of any in the perfect cell, on an atom, so that state might gain up to some tenths of an eV by relaxing.", "Much of the conduction-band bottom lies on U, whose 5f levels r²SCAN misplaces, so the defect's levels are less sure than usual. No run was made at a negative charge, since the search stops where PBEsol shows no level of the defect's own for more electrons, so such a state isn't ruled out.", "HSE06 often makes so wide a gap too narrow, by a few tenths of an eV or, in the widest, by over 2 eV, so levels may lie further from one edge or both than is given, and one just inside the true gap may be missed."]}, "run_times": {"this_property": ["Our DFT code, r²SCAN single point (7 atoms, 72 k-points): 5 s on 4 vCPUs (AMD EPYC).", "Our DFT code, HSE06 single point (7 atoms, 72 k-points): 16 s on 16 vCPUs (AMD EPYC).", "Our DFT code, r²SCAN single point with band energies (7 atoms, 147 k-points, bands at 4 k-points): 8 s on 4 vCPUs (AMD EPYC).", "Our DFT code, r²SCAN DFPT Γ-point phonons, permittivity and Born charges with their ground state (7 atoms, 147 k-points, 256-point k-mesh for the field's response in a reduced basis, 576-point k-mesh for the sum of the electric susceptibility): 1.9 min on 16 vCPUs (AMD EPYC).", "pydefect, finite-size charge corrections, 8 runs: 2 to 4 s each on 4 vCPUs, summing to 24 s.", "Its runs, timed or not, include those on the perfect crystal, and the semilocal search for the defect's structures."]}}